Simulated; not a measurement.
{"property": "core-level binding energies and their shifts (XPS)", "surface": "AlN(0001), with NH₂ on three in four of the top Al atoms and NH₃ on the rest", "species": "HCOOH (formic acid), after a reaction on the surface. It is split into CHO2 (with no bond to the surface) and H (bonded to the surface's N). Within the adsorbate 1 O–H bond opened.", "structure_from": "r²SCAN+rVV10 in our DFT code relaxed it, after a search with a learned potential. That search was for the whole adsorbate and met this product on the way, so other products may lie lower, and the barrier to it wasn't calculated. In that functional it lies at -0.97 eV from the clean slab and the free adsorbate.", "series": ["Core levels of the products of the adsorption of HCOOH on NHx-ended nitrides, changing the nitride"], "slab": "The slab was cut from the bulk crystal, with 4 bilayers, and H on three in four of the back's N atoms, which fills its bands. The lowest 2 bilayers and those H are held. The best arrangements from annealing with the learned potential PET-MAD-S were at most 0.01 eV lower in DFT. Here its cell has 60 N, 48 Al, 38 H, 2 O and C in all, on 1.00 nm², which makes 1.00 of the added species per nm². The slab is undoped, so the field of the crystal's spontaneous polarisation isn't screened by carriers. Its lowest empty level lies at its back, which narrows its gap and can take an adsorbate's electron.", "definition": "A binding energy is the energy that takes one electron out of that atom's core shell, with the other electrons relaxed and the nuclei held, as in the main line of an X-ray photoelectron spectrum (XPS). It counts from the clean face's vacuum level, with the substrate's own lines held where they are on the clean face, as spectra are aligned in practice. A measured spectrum counts from the sample's Fermi level, and so lies several eV lower, so it's the distances between the lines here, the substrate's included, that compare with one. A shift is this line less the other, so that a positive one is a higher binding energy. Its initial-state part is the change in the depth of the shell's Kohn–Sham level without a hole, and its final-state part is the rest, which is negative where the hole is better screened. Satellites, multiplets and vibrations are left out.", "method": "Plane-wave PAW DFT in VASP 6.6.1, in r²SCAN, HSE06 and PBEsol, all on that one structure, with a cutoff of 450 eV, real-space projectors, Gaussian smearing of 0.05 eV, the Γ point, and the Coulomb kernel cut off across the vacuum. The PAW files are N_GW, Al_GW, H, O and C. Each energy is the difference of two self-consistent total energies, with and without the hole (ΔSCF). The hole is spherical and has no spin, and the rest of the core is frozen. The runs have no spin. The electron leaves the slab. Our own classical correction turns the thin slab, with a hole in every cell, into a thick solid with one hole. It treats the hole as a charge in a layered dielectric (after Komsa and Pasquarello, Phys. Rev. Lett. 110, 095505, 2013), whose permittivity is the slab's own answer to a field in r²SCAN. With a hole the bands' fillings are held, with few or no empty bands, so VASP's warnings of too few bands and of their order are expected. The energy is minimised until a step gains under 3 meV, or for at most 16 steps (twice, if those still gain over 30), in PBEsol from the ground state's orbitals, and then in each other functional from the last one's. That aims at the state which grows out of the ground state, though where the hole pulls an empty level down, electrons can drift into it. Charges are Bader's, from critic2, and count the hole's own. They're only a rough guide to a shift, since a hole makes its atom's basin swell, and the border between two atoms of one element moves easily. So a species' gain of Bader electrons overstates what the hole draws from the slab, most of all where its atom is bonded to the surface. A bond here is a distance within about 0.4 Å of the sum of two covalent radii.", "scale": "The calculation gives only differences, so each functional is made to match one measured line of each element, which no shift depends on: O 1s at 539.9 eV in H2O gas (as given by Ozaki et al., 2016); C 1s at 290.84 eV in CH4 gas (as given by Wang and Chong, 2025); N 1s at 405.52 eV in NH3 gas (as given by Jana and Herbert, 2023); Al 2p3/2 at 72.7 eV from the Fermi level in aluminium (as given by Preobrajenski et al., 2021), with HSE06 made to match r²SCAN on AlCl3 gas instead. ", "known_errors": "Our lab check was on OH, water and small molecules on oxides, half of them on TiO₂. r²SCAN missed 14 measured shifts between two lines of one element in one sample by 0.30 eV on average, or 11% of their mean size (HSE06 by 0.31 eV and PBEsol by 0.29 eV), and by 1.1 at most, and had the right sign in 14 of the 14 of 0.2 eV or more. It missed 4 distances between lines of unlike elements by 0.34 eV on average, or 0.16% (HSE06 by 0.26 eV and PBEsol by 0.53 eV), and by 0.5 at most. That met our own marks. It had no case like this one, with such a species on this sort of substrate, so these values' errors may be larger. The scale of Al is set in a metallic crystal, and carries over to other materials less well. On such scales r²SCAN's binding energies of gases were off from measurements by -0.1 to +0.1 eV for Sn, -1.2 to -0.3 eV for Ti, -1.1 to -0.3 eV for Cr, +0.3 to +0.4 eV for Fe and +0.2 to +0.9 eV for Co (at most 0.3%), and no other element was tested. A distance between such a line and another element's has that error too, and shifts between like compounds should be surer. On the molecules by which we chose the PAW files, r²SCAN's shifts differed on average from those of all-electron PySCF, whose whole core relaxes, by 0.03 eV for O (2%; 8 molecules; 0.05 eV in the final-state part alone), 0.05 eV for C (1%; 10 molecules; 0.03 eV in the final-state part alone), 0.04 eV for N (1%; 8 molecules; 0.02 eV in the final-state part alone) and 0.15 eV for Al (6%; 6 molecules; 0.09 eV in the final-state part alone). In tests on a few insulators and semiconductors, a line moved by 0.03 eV on average and 0.16 at most with the holes twice as far apart, at the same coverage (21 holes, in PBEsol); by 0.03 eV on average and 0.10 at most with a thicker slab (9 holes, in PBEsol); by 0.01 eV on average and 0.08 at most with a finer k-mesh (15 holes, in PBEsol); by 0.03 eV on average and 0.13 at most with a cutoff of 600 eV and exact projectors (9 holes, in r²SCAN). Between our thin slabs of one compound, the distance of the substrate's own lines from each other varies by up to about 0.4 eV (0.7 in SrTiO₃). No shift of a surface species from a free molecule was checked against measurements, and such a one also has the error of the face's vacuum level. The lines are for this coverage, and include the field of the species in the other cells. In three PBEsol tests outside metals, a quarter of the coverage moved a line by 0.14 to 0.37 eV, or 14 to 27% of the species' change to the vacuum level. A line also depends on its structure: bonds 0.02 Å shorter moved one molecule's Hf 4f by 0.22 eV.", "substrate": {"about": "Its own lines are of a hole on one atom near the clean slab's middle, which is only 6 Å under its outermost atoms, moved by their initial-state shifts to the mean of that element's atoms there.", "doubt": "This polar slab has a field of its own, which tilted the inner levels by about 0.38 eV a bilayer in a PBEsol test of one ending. That lowers the top's lines against the substrate's own by roughly 0.55 eV, which isn't taken out, and can be most of a shift.", "binding_energy_eV": {"Al 2p3/2": {"r²SCAN": 77.44, "HSE06": 77.35, "PBEsol": 77.28}, "N 1s": {"r²SCAN": 400.7, "HSE06": 400.76, "PBEsol": 400.84}}, "standard_deviation_of_those_atoms'_levels_in_r²SCAN_eV": {"Al": 0.2, "N": 0.01}, "electronic_permittivity_in_the_slab's_middle_in_r²SCAN": 4.3, "change_of_the_vacuum_level_from_the_clean_face's_in_r²SCAN_eV": 1.05}, "lines": [{"line": "O 1s", "atom": "O1", "which_is": "O in CHO2 (which has no bond to the surface), bonded to C", "atoms_like_it_with_itself": 2, "bond_lengths_ang": {"C": [1.24]}, "hydrogen_bonds": ["accepted from N, 2.02 Å from the H", "accepted from N, 2.23 Å from the H"], "height_over_the_clean_face's_outermost_heavy_atom_ang": 2.3, "binding_energy_eV": {"r²SCAN": 534.77, "HSE06": 534.69, "PBEsol": 534.9}, "shifts": [{"from": "free HCOOH's O bonded to C", "eV": {"r²SCAN": -4.11, "HSE06": -4.18, "PBEsol": -4.06}, "initial-state_part_in_r²SCAN_eV": -2.37, "final-state_part_in_r²SCAN_eV": -1.74}], "in_r²SCAN": {"bader_charge_without_and_with_the_hole_e": [-1.26, -0.7], "species'_gain_of_bader_electrons_with_the_hole": 0.12, "range_of_the_like_atoms'_initial-state_shifts_from_this_one_eV": [0.0, 0.23], "correction_for_the_hole's_images_already_included_eV": 3.81}}, {"line": "C 1s", "atom": "C2", "which_is": "C in CHO2 (which has no bond to the surface), bonded to H and 2 O", "atoms_like_it_with_itself": 1, "bond_lengths_ang": {"H": [1.11], "O": [1.24, 1.27]}, "height_over_the_clean_face's_outermost_heavy_atom_ang": 2.8, "binding_energy_eV": {"r²SCAN": 291.65, "HSE06": 291.83, "PBEsol": 291.54}, "shifts": [{"from": "free HCOOH's C bonded to H and 2 O", "eV": {"r²SCAN": -4.08, "HSE06": -4.09, "PBEsol": -4.04}, "initial-state_part_in_r²SCAN_eV": -2.4, "final-state_part_in_r²SCAN_eV": -1.68}], "in_r²SCAN": {"bader_charge_without_and_with_the_hole_e": [1.67, 0.51], "species'_gain_of_bader_electrons_with_the_hole": 0.15, "correction_for_the_hole's_images_already_included_eV": 3.86}}, {"line": "N 1s", "atom": "N3", "which_is": "surface N bonded to 3 H and Al", "atoms_like_it_with_itself": 1, "bond_lengths_ang": {"H": [1.02, 1.04, 1.05], "Al": [1.91]}, "hydrogen_bonds": ["donated to N, 2.13 Å from the H", "donated to N, 1.79 Å from the H", "donated to O, 1.72 Å from the H"], "height_over_the_clean_face's_outermost_heavy_atom_ang": -0.1, "binding_energy_eV": {"r²SCAN": 403.07, "HSE06": 403.1, "PBEsol": 402.98}, "shifts": [{"from": "the substrate's own line", "eV": {"r²SCAN": 2.37, "HSE06": 2.34, "PBEsol": 2.13}, "initial-state_part_in_r²SCAN_eV": 1.18, "final-state_part_in_r²SCAN_eV": 1.19}], "in_r²SCAN": {"bader_charge_without_and_with_the_hole_e": [-1.54, -1.46], "correction_for_the_hole's_images_already_included_eV": 3.38}}], "agreement_of_the_functionals": {"shifts_whose_sign_they_agree_on": 3, "shifts_whose_sign_they_disagree_on": 0, "their_mean_span": "0.13 eV, or 4% of the shifts' mean size"}, "clean_face's_top_atoms'_binding_energies_in_r²SCAN_eV": ["N bonded to 2 H and Al, 0.0 Å deep: 401.50", "N bonded to 3 H and Al, 0.0 Å deep: 403.39", "N bonded to 4 Al, 2.5 Å deep: 400.50"], "structure": {"about": "In Å, with z along the outward normal. The atoms with lines are numbered, and the rest of the species and the slab's nearest atoms follow.", "cell_ang": [[10.752, 0.0, 0.0], [-5.376, 9.311, 0.0], [0.0, 0.0, 25.0]], "atoms": ["O1 0.00 0.00 0.00", "C2 0.09 1.16 0.45", "N3 -1.09 1.20 -2.40", "O 0.19 2.23 -0.23", "H 0.08 1.29 1.55", "H -1.16 0.25 -2.03", "H -0.45 1.65 -1.72", "H -2.02 1.66 -2.23", "H 1.17 2.47 -1.68", "Al -0.92 1.23 -4.31", "H 1.08 -0.26 -1.68", "H -0.48 -1.38 -1.69", "H -0.78 3.68 -1.67", "H -3.55 0.52 -1.95", "N 1.89 2.78 -2.35", "H -2.79 -0.98 -2.08", "N -3.52 2.61 -2.35", "H -3.01 3.33 -1.84", "N -1.82 -0.32 -4.84", "N -3.61 -0.40 -2.37", "N -1.82 2.79 -4.82", "N 1.84 -0.43 -2.34", "N -1.09 -1.85 -2.34", "H 2.09 3.76 -2.11", "N 0.87 1.22 -4.83", "N -1.11 4.36 -2.34", "H 2.73 2.21 -2.14", "H 2.61 0.13 -1.99", "Al -3.61 2.78 -4.20"]}, "run_times": ["the ground state of a slab in VASP, in PBEsol and then r²SCAN and then HSE06, with its answer to a field (149 atoms): 1,127 s on 16 vCPUs (AMD EPYC).", "a core hole of a slab in VASP, in PBEsol and then r²SCAN and then HSE06, 3 runs (149 atoms): 431 to 699 s each on 16 vCPUs (AMD EPYC)."]}